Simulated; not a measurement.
{"film": "amorphous In–Ga–Zn oxide (In:Ga:Zn = 3:1:2)", "defect": "an oxygen vacancy", "series": "Oxygen vacancies in amorphous In–Ga–Zn oxide (In:Ga:Zn = 3:1:2), from site to site", "method": "Plane-wave PAW DFT in our DFT code, at the one k-point (¼, ¼, ¼) and at the film's own fixed lattice. r²SCAN found the structures, with the middle of a smooth cutoff at 330 eV in the searches and then at 540 eV. HSE06, DD-PBE0 and HISS are single points at those structures, at 510 eV. DD-PBE0 has 1/ε∞ = 0.26 of exact exchange, by the film's calculated ε∞, and HISS is a double range-separated hybrid. An even number of electrons was relaxed without spin, and then tested for a lower magnetic state in r²SCAN, but in the hybrids only at saddles with a narrow gap. \"HSE06, relaxed\" is no single point, but has each structure converged again in HSE06. At each charge DFT relaxed starting structures about the site, and for a full shell that stayed there a learned potential proposed more. The lowest form at the site was taken, which needn't be the lowest in the cell. Where hops were searched, it then settled, step by step, into any lower minimum that it reaches with its electrons kept, either over less than 0.2 eV or, if that minimum is no hop away, by a way no higher than its lowest hop. Values are for the settled form unless they say otherwise. A vacancy lies at that O site of the perfect film which is left over when all O are matched to those by the least movement, so it can move while trapped electrons stay on some of the same metals. An ionised one often settles at another site, and its main level then includes that move. Annealing, which wasn't done, would let an ionised one find lower sites and the glass close up further about it, and so raise its levels. A formation energy has the Fermi level at the conduction edge, counts O from ½O₂ and H from ½H₂ at rest, and has Kumagai and Oba's correction for a charge's images. A level (q/q′) is the Fermi level at which those charges tie. Levels are counted from the same method's conduction edge in the perfect cell, with its atoms at rest, so a negative one is in the gap and a positive one in the band. That edge is at Γ, from a 2×2×2 mesh. Electrons that spread over more than a quarter of the atoms are the band's, and give no value. Atoms' shares and charges, lengths and harmonic wavenumbers are r²SCAN's. A free energy adds the ideal gas and three modes for each atom that comes or goes, and no other change in the film's vibrations or edges. To see whether the glass itself had relaxed, each full shell's form was undone, with any missing O put back in the best of up to 25 holes. A form one hop away wasn't, and may include such a gain. It's the end of one of the lowest few hops, and others may end lower. In, Ga and Zn count as bonded to O within 2.65, 2.35 and 2.5 Å, and to H within 2.45, 2.2 and 2.25. A bond to O is broken or made if it passes that by 0.15 Å on both sides. Coordinates are in Å from the O, the vacant site, the H or the middle of two H.", "film's_making": "The film is modelled by 7 cubic, periodic and stoichiometric cells of 168 atoms, with no surface and no hydrogen of their own. A learned potential cooled each from a melt, at 10 K/ps from 1,900 to 700 K, at no pressure. 1 more of this film's cells was dropped for beginning to crystallise. r²SCAN relaxed the cells to zero pressure, though a cube keeps a shear stress of about 1 GPa, and aged them: it put a vacancy (neutral, and +2) or a proton at each O, or a hydride beside each metal atom, relaxed, undid that and relaxed again, and kept any form that was over 0.04 eV lower with no O–O or metal–metal bond. A wider search can still find lower ones. A sputtered or ALD film isn't made so, and its structure may differ.", "known_errors": "At 34 sites r²SCAN's search was repeated with twice the effort and another seed. Of their 60 forms, 49 kept their energy within 0.05 eV. Seven came out lower, by up to 0.4 eV (about 30% of r²SCAN's gap), and four higher, by up to 0.75. Forms in five compositions were relaxed again in cells eight times as large, in r²SCAN at the lower cutoff and with no new search. Some bare vacancies then gave their electrons to the band, and fell by 0.4 to 1.5 eV (30% of r²SCAN's gap or more), so the small cell can hold forms that a film wouldn't. They were all three neutral ones whose filled level lay within 0.3 eV of the conduction edge, three of 13 from there to 0.7, and seven of nine at +1 within 0.6, but none of 13 deeper forms. With electrons kept at the defect, 39 levels moved by 0.05 eV (root mean square; 4% of that gap), and 81 formation energies by 0.06, but 20 others, in which more than five atoms move over 0.5 Å, by 0.18 (15%). At the same structures, 16 r²SCAN levels differed in VASP by 0.04 eV, and 40 formation energies by 0.07 (root mean squares; 3 and 5% of the gap). From each method's conduction edge, 29 levels lay on average 0.57 eV higher in r²SCAN than in the RPA with G₀W₀'s edge, and 0.40 higher in HSE06 (19 and 14% of G₀W₀'s gap). DD-PBE0's and HISS's differed from the RPA's by 2 and 5% of it (root mean squares), though their gaps are 17% wider. Where the ionised vacancy barely stays at its site, how far it settles depends on the search. ", "lab_check": "We found no measured thermodynamic level or formation energy of this defect in an amorphous film, so those and their trends with composition are unchecked. In crystalline ZnO, each method makes the vacancy deep, with no stable +1 charge, as is observed. Its filled level's depth there was 32% (1.0 eV) less than its absorption peak's energy in HSE06, which misses our bar of 0.8 eV, and 9 to 11% less in DD-PBE0 and HISS. With no bar set, 53 neutral vacancies' filled levels in amorphous InGaZnO₄ were compared with the mean optical depths of states in two sorts of transistor, which were put down to vacancies only by comparison with DFT. On average HSE06's were 17 and 31% too shallow, DD-PBE0's 36 and 13% too deep, and HISS's within 15%. HSE06's gap of amorphous InGaZnO₄ is 21% under measured ones, and DD-PBE0's and HISS's are 8 to 9% over.", "cell": {"atoms": "In36 Ga12 Zn24 O96", "side_Å": 13.01, "film's_density_g/cm³": 6.19}, "site": "cell 5, site 79 (InZn3), an O that was chosen at random, apart from its cell's others", "that_O_in_the_perfect_film": {"its_metals_(and_how_many_O_each_has)": "Zn at 1.97 Å (4 O), Zn at 1.99 Å (5 O), In at 2.09 Å (5 O), Zn at 2.17 Å (6 O)", "Bader_charge_e": -1.27, "electron's_potential_energy_over_the_mean_at_O_eV": 0.36, "atoms_within_3.5_Å_xyz": "O 0.00 0.00 0.00; Zn -0.58 -1.02 -1.59; Zn 0.21 -1.48 1.31; In -1.58 1.06 0.87; Zn 1.50 1.19 1.02; O -0.05 1.57 2.33; O -0.09 -2.76 -0.68; O 1.93 -0.63 2.06; O -1.51 -1.22 2.31; O 1.17 2.80 -0.10; O -1.87 0.22 -2.40; Zn 3.20 0.01 -1.14; O -1.81 2.91 -0.10; O -3.42 0.29 0.18"}, "cell's_gap_eV": {"r²SCAN": 1.22, "HSE06": 2.31, "DD-PBE0": 3.1, "HISS": 3.22, "HSE06, relaxed": 2.38}, "calculated_static_permittivity_in_the_correction": 13.9, "charges": [{"charge": "+2", "starting_structures": "27", "film's_change": {"furthest_move": "Zn by 0.64 Å", "move_over_0.5_Å": "1 Zn", "bonds_broken": "1 In–O", "bonds_made": "2 Zn–O"}, "atoms_within_3.5_Å_xyz": "Zn 0.25 -1.59 1.50; In -1.72 1.12 1.05; O -0.06 -2.45 -0.41; Zn -0.98 -1.46 -1.79; Zn 1.71 1.42 1.24; O -0.06 1.54 2.24; O 1.87 -0.59 1.99; O -1.77 0.27 -2.21; O 1.18 2.61 -0.22; O -1.50 -1.10 2.20; O -1.81 2.87 -0.08; Zn 3.25 0.10 -1.09; O -3.42 0.26 0.25", "formation_energy_eV": {"r²SCAN": 2.75, "HSE06": 3.03, "DD-PBE0": 3.74, "HISS": 4.17, "HSE06, relaxed": 3.08}, "of_which_the_images'_correction_in_r²SCAN_eV": 0.42, "a_lower_form_one_hop_away": {"hop": "the vacancy moves", "barrier_in_r²SCAN_eV": 0.29, "formation_energy_eV": {"r²SCAN": 2.06, "HSE06": 2.3, "DD-PBE0": 3.01, "HISS": 3.38}}}, {"charge": "+1", "starting_structures": "4, of which 4 gave electrons to the conduction band", "no_form": "r²SCAN found none here, and the hybrids weren't tried."}, {"charge": "0", "starting_structures": "34, of which 8 gave electrons to the conduction band", "trapped_electrons": {"of_the_highest_filled_level": "In with 3 O has 23% (and gains 0.73 e), Zn with 4 O has 7% (and gains 0.13 e), Zn with 4 O has 5% (and gains 0.10 e)", "closest_of_those_metals": "In–Zn at 2.88 Å, against 3.14 in the perfect film"}, "film's_change": {"furthest_move": "In by 0.48 Å", "bonds_broken": "1 In–O", "bonds_made": "1 Zn–O"}, "atoms_within_3.5_Å_xyz": "In -1.33 0.84 0.52; Zn 0.19 -1.48 1.31; Zn -0.91 -1.30 -1.70; Zn 1.68 1.41 1.23; O -0.05 -2.58 -0.51; O -0.06 1.57 2.27; O 1.86 -0.59 1.98; O 1.20 2.66 -0.21; O -1.89 0.25 -2.38; O -1.48 -1.30 2.35; O -1.78 2.84 -0.10; Zn 3.22 0.10 -1.10; O -3.41 0.29 0.17; O 2.98 -1.73 -0.53", "trapped_electrons'_Kohn–Sham_level_eV": {"r²SCAN": -0.07, "HSE06": -0.45, "DD-PBE0": -1.12, "HISS": -0.75, "HSE06, relaxed": -0.69}, "formation_energy_eV": {"r²SCAN": 3.31, "HSE06": 3.2, "DD-PBE0": 3.26, "HISS": 3.77, "HSE06, relaxed": 3.18}}], "level_(+2/0)_from_the_conduction_edge_eV": {"r²SCAN": 0.28, "HSE06": 0.08, "DD-PBE0": -0.24, "HISS": -0.2, "HSE06, relaxed": 0.05}, "that_level_with_the_lower_forms_one_hop_away_eV": {"r²SCAN": 0.63, "HSE06": 0.45, "DD-PBE0": 0.12, "HISS": 0.19}, "stable_charge_at_the_conduction_edge,_before_any_hop": {"r²SCAN": "+2", "HSE06": "+2", "DD-PBE0": "0", "HISS": "0", "HSE06, relaxed": "+2"}, "those_methods_agree_on_it": false, "notes": ["At charge 0, in r²SCAN, the highest filled level lies over the conduction edge or within 0.3 eV of it, so in a larger cell the band may take its electrons.", "At charge 0, r²SCAN's search found a way under 0.2 eV high on which it gives electrons to the conduction band.", "In DD-PBE0 and HISS, the other charge is the stable one after that hop."], "note_on_the_runs": "A run of rough relaxations has up to four, with the time of all and the steps of the longest.", "run_times": ["rough r²SCAN relaxations of a search, in our DFT code, 22 runs (167 to 168 atoms): 67 to 400 s each on 8 vCPUs (AMD EPYC).", "relaxations with a learned potential, and not DFT, 2 runs (167 atoms): 3 to 6 s each on one shared H100.", "r²SCAN relaxation and single point, in our DFT code, 4 runs (167 to 168 atoms): 179 to 287 s each on 8 vCPUs (AMD EPYC).", "single points in HSE06, DD-PBE0, HISS, with the search for lower states, in our DFT code, 3 runs (167 to 168 atoms): 47 to 53 s each on one H200.", "HSE06 relaxation and single point, in our DFT code, 3 runs (167 to 168 atoms): 25 to 42 s each on one H200.", "rough r²SCAN relaxations of a search, in our DFT code (167 atoms): 234 s on 4 vCPUs (Intel Xeon).", "the molecule O₂ in each method, in our DFT code (2 atoms): 46 s on one H200.", "r²SCAN force constants by finite differences, in our DFT code (168 atoms): 238 s on 8 vCPUs (AMD EPYC).", "single points in r²SCAN, HSE06, DD-PBE0, HISS, with the search for lower states, in our DFT code (168 atoms): 123 s on one H200.", "single points in HSE06, with the search for lower states, in our DFT code (168 atoms): 37 s on one H200."]}